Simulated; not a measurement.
{"formula": "Y8NiAu2", "space_group": "C2/m", "property": "electric field gradients and quadrupole couplings", "method": {"name": "r²SCAN", "program": "our DFT code", "known_error": "These runs use our DFT code's usual PAW data, as the ground state did."}, "notes": ["The gradients are for atoms at rest. Vzz is the tensor's principal value of largest size. A coupling is the size of eQVzz/h, for the isotope's tabulated quadrupole moment Q (Stone, IAEA, INDC(NDS)-0833, 2021). A site's number counts its element's sites in the structure's order.", "Spin–orbit coupling is left out, which can move the gradients at and beside Au. In our tests it moved some heavy elements' by next to nothing, and Bi's in Bi₂Se₃ by over half.", "The gradients are those of the magnetic state, whose order, uneven filling of the orbitals or slight distortion can give a site a gradient or an asymmetry that the structure's symmetry forbids. Where it makes a site's atoms differ, the largest is given. An NQR line leaves out the hyperfine field of that order, which would split it.", "The remaining notes are on the crystal's structure and ground state.", "r²SCAN can give a metal moments that are too large, or that the real one lacks, and can choose the wrong order."], "caution": "Some of these results are doubtful; see the notes after them.", "structure": {"cell": {"a": 17.559, "b": 5.119, "c": 6.799, "beta": 105.88}, "sites": [["Y", "4i", 0.089, 0, 0.438], ["Y", "4i", 0.1615, 0, 0.9683], ["Y", "4i", 0.297, 0, 0.6833], ["Y", "4i", 0.4689, 0, 0.2096], ["Ni", "2a", 0, 0, 0], ["Au", "4i", 0.3126, 0, 0.2757]], "relaxed_in": "r²SCAN", "starting_structure": "a guess, made by putting other elements into a known structure and scaling its cell"}, "values": {"sites": {"Y1": {"Vzz_1e21_V_per_m2": -3.89, "asymmetry": 0.06}, "Y2": {"Vzz_1e21_V_per_m2": -3.17, "asymmetry": 0.24}, "Y3": {"Vzz_1e21_V_per_m2": -1.64, "asymmetry": 0.43}, "Y4": {"Vzz_1e21_V_per_m2": 3.17, "asymmetry": 0.99}, "Ni": {"Vzz_1e21_V_per_m2": 2.3, "asymmetry": 0.78, "isotope": "61Ni", "quadrupole_coupling_size_MHz": 8.99, "highest_NQR_line_MHz": 4.93}, "Au": {"Vzz_1e21_V_per_m2": -21.8, "asymmetry": 0.57, "Vzz_axis": "along b", "isotope": "197Au", "quadrupole_coupling_size_MHz": 288, "highest_NQR_line_MHz": 152}}}, "ground_state": {"method": "r²SCAN", "program": "our DFT code", "energy_above_hull_meV_per_atom": 62, "magnetic_order": "antiferromagnetic"}, "notes_on_the_results": {"notes": ["By Löwdin's projections in our DFT code, Au's d orbitals hold 9.50 electrons, and dxy + dx²−y² − (dxz + dyz)/2 − dz² is 0.00, with z along the axis of Vzz. These counts move charge from anions to cations, so they compare only between sites with like neighbours, and to about 0.03 electron. A positive imbalance makes Vzz more positive, but uneven p orbitals, which aren't counted, often outweigh it.", "The gradient at Au is less sure than the known error says. Those of linear gold(I) were 11 to 38% too small, and those of square-planar gold(III) up to 1.9 mm/s off, most of all where the measured one is near zero.", "The gradient at Ni is less sure than the known error says. In our repeats of gradients over 0.3 × 10²¹ V/m² that passed our other checks, our DFT code's and VASP's sizes differed by over a quarter at 17 of 48 sites of Ni, against 4% of the sites of most other elements.", "At Y1, Y2, Y3, Y4 and Ni, a coarser mesh of k-points may change the gradient by up to a quarter, or by 0.04 × 10²¹ V/m² where it is small.", "Where the asymmetry is near 1, Vzz's sign and axis say little."]}, "run_times": {"this_property": ["Our DFT code, r²SCAN single point with electric field gradients (22 atoms, 336 k-points, spin-polarised): 7.4 min on 16 vCPUs (Intel Xeon).", "Our DFT code, r²SCAN single point with electric field gradients on a coarser k-mesh as a check (22 atoms, 168 k-points, spin-polarised): 2.6 min on 16 vCPUs (Intel Xeon).", "Our DFT code, r²SCAN single point, with its SCF unconverged (22 atoms, 160 k-points, spin-polarised): 13 min on 16 vCPUs (AMD EPYC).", "Our DFT code, r²SCAN single point (22 atoms, 160 k-points, spin-polarised): 6.8 min on 32 vCPUs (AMD EPYC).", "Together these used 9.6 vCPU-hours."]}}